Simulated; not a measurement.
{"formula": "TlCrF3", "space_group": "P4/mbm", "property": "refractive index and optical absorption", "method": {"name": "r²SCAN+U by independent particles, moved to HSE06's gap, without excitons, local fields, phonons or spin–orbit coupling", "program": "dft", "known_error": "We have no test on magnets, and in our tests on 54 other crystals with direct gaps over 1.2 eV, it missed the refractive index measured below the gap by 3% on average."}, "notes": ["In a magnet one shift for all transitions is crude, and those within an ion's own shell, which colour many such crystals, are missing. If p, d or f levels of Tl form a band edge, spin–orbit coupling mixes them, which can brighten a weak or forbidden transition, though not one that parity forbids.", "Spin–orbit coupling, which is left out, narrows the band gap by an estimated 0.19 eV, and may move the onsets by as much.", "The onsets share the error of HSE06's gap. In our tests on 44 magnetic insulators of 3d metals, HSE06 missed the measured gap, mostly an edge of absorption, by 0.7 eV on average, and was usually too wide.", "The remaining notes are on the crystal's structure and ground state.", "In our tests on five chlorides and bromides, the gap in r²SCAN with a U was up to 1.5 eV too narrow. We have tested no fluoride, whose gap may be several eV too narrow.", "With spin–orbit coupling a gap in r²SCAN+U is usually too narrow, so it needn't be nearer the real one than the gap without.", "r²SCAN+U can choose the wrong magnetic order, or give one to a crystal that really has none."], "caution": "The crystal's structure or ground state is in some doubt; see the notes after the results.", "values": {"refractive_index_at_long_wavelengths": 1.86, "electronic_permittivity": 3.47, "refractive_index_at_589_nm": 1.95, "refractive_index_at_589_nm_by_polarisation": {"across c": 1.99, "along c": 1.87}, "birefringence_at_long_wavelengths": 0.069, "birefringence_at_589_nm": 0.122, "abbe_number": null, "onset_of_direct_absorption_at_1_per_μm_eV": 2.66, "onset_above_band_gap_eV": 0.22, "onset_of_direct_absorption_at_10_per_μm_eV": 3.17, "direct_absorption_at_589_nm_per_μm": 0, "efficiency_of_an_ideal_solar_cell_0.5_μm_thick_by_direct_absorption_percent": 8.8}, "structure": {"cell": {"a": 6.191, "c": 4.011}, "sites": [["Tl", "2a", 0, 0, 0], ["Cr", "2c", 0, 0.5, 0.5], ["F", "2d", 0, 0.5, 0], ["F", "4h", 0.2254, 0.7254, 0.5]], "relaxed_in": "r²SCAN+U (U = 1 eV on Cr)", "starting_structure": "a calculated one from the Alexandria database"}, "ground_state": {"method": "r²SCAN+U", "program": "dft", "energy_above_hull_meV_per_atom": 32, "magnetic_order": "antiferromagnetic"}, "notes_on_the_results": {"notes": ["Every transition is moved up by 0.93 eV, which makes the least direct gap 2.55 eV, as in HSE06. The band gap in HSE06 is 2.44 eV, and without phonons nothing is absorbed between the two.", "The transition across r²SCAN+U's least direct gap is forbidden or nearly so: its Kane energy 2|p|²/m is under 0.01 eV. The first transition at that point whose mean Kane energy is 1 eV or more lies 2.99 eV higher.", "The polarisations' onsets lie close together: their spread, from where one reaches 1 per μm to where all do, is 0.01 eV.", "Up to 10 eV, the mean ε₂, smoothed by 0.1 eV, has peaks of 2.5 at 3.4 eV, 3.8 at 7.5 eV, 3.5 at 8.2 eV and 4.7 at 9.4 eV.", "The mean index rises by 0.1205 from 656 to 486 nm, for an Abbe number of 7.9, which doesn't count, since the crystal absorbs at or near those wavelengths.", "Sunlight (AM1.5G) offers 7.0 mA/cm² above the band gap of 2.44 eV, of which a film 500 nm thick on a mirror, with no reflection at its front, absorbs 4.5 by direct transitions. With only the radiative loss of a perfect absorber with that gap, a film's efficiency would be 8.8%.", "The remaining notes are on the crystal's structure and ground state.", "The lowest calculated mixture of competing phases rests on the fitted energy of Cr, with which that metal's compounds are usually off by 0.1 eV for each of its atoms, and seldom by over 0.3. Alloys and other metal-rich compounds of Cr are left out in r²SCAN+U, and one of them might lower the mixture."]}, "run_times": {"this_property": ["HSE06 single point with band energies (20 atoms, 32 k-points, bands at 1 k-point, spin-polarised): 51 s on 16 vCPUs (Intel Xeon).", "r²SCAN+U single point with independent-particle optics (20 atoms, 150 k-points, 75-point k-mesh for the optics, 180 bands, k·p interpolation between the k-points, spin-polarised): 30 s on 16 vCPUs (AMD EPYC).", "r²SCAN+U single point with independent-particle optics (20 atoms, 150 k-points, 1 k-point for the optics, 50 empty bands, spin-polarised): 43 s on 16 vCPUs (Intel Xeon).", "Together these used 33 vCPU-minutes."]}}